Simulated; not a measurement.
{"series": "Knocking atoms off hydroxylated monoclinic HfO₂(-111), with 2.3 terminal OH and 2.3 bridging OH per nm², then modified (OH replaced by F: 4 in the cell, or 3.1 per nm²), along the normal", "what_changes": "the kicked atoms", "about": "These values are gathered from the members' own records, and the series may have further members that aren't given here. A pair of members is compared in the methods that have both. The methods disagree on it if two put it in opposite orders, each by more than any stated margin, and it's otherwise too close to tell if one is within that margin. Signs are counted likewise. A percentage is null where the mean size is within the margin. Agreement between methods doesn't show that they're right.", "quantities": [{"quantity": "the least kick that takes it off, in eV", "methods_and_checks": ["Molecular dynamics in r²SCAN in VASP, on few k-points, with each threshold found to within 3%. Where surfaces are compared, each has one site, chosen for its few bonds to the host, and beside a foreign atom if any is. It needn't be the easiest site. A group's atoms all get the same velocity, and the threshold for a recoil of just one of them could be quite different. A sample was searched again in other functionals. Three thresholds in r²SCAN were checked against electron-beam damage. A threshold's largest part is the energy to free an atom, which was checked by 24 elements' cohesive energies, without zero-point or spin–orbit terms. In r²SCAN those are a mean of 0.36 eV (6%) off, and the differences between elements 0.51 eV (25%), of which 94% have the right sign. The three thresholds meet the marks that were set beforehand, and those differences miss theirs, of 20%. Neither check has a surface of this sort, so it's unchecked."], "members": [{"member": "F from atom 118, with 2 bonds to Hf", "note": "Its own record lists doubts.", "r²SCAN": 8.27}, {"member": "F from atom 119, with 2 bonds to Hf", "note": "Its own record lists doubts.", "r²SCAN": 7.79}, {"member": "Hf from atom 106, with 7 bonds to F and O", "note": "HfFO(OH) leaves. Its own record lists doubts.", "r²SCAN": 23.6}, {"member": "HfF from atom 106, with 7 bonds to Hf and O", "note": "HfFO(OH) leaves. After a weaker kick it comes back while moving fast sideways, and might then bounce off. Its own record lists doubts.", "r²SCAN": 19.6}, {"member": "HfF from atom 107, with 6 bonds to F and O", "note": "HfF₂O leaves. Its own record lists doubts.", "r²SCAN": 22.0}, {"member": "HfF from atom 91, with 7 bonds to Hf and O", "note": "HfFO₂ leaves. Its own record lists doubts.", "r²SCAN": 21.4}, {"member": "HfF₂ from atom 107, with 6 bonds to Hf and O", "note": "HfF₂O leaves. After a weaker kick it comes back while moving fast sideways, and might then bounce off. Its own record lists doubts.", "r²SCAN": 17.0}]}, {"quantity": "the frozen removal energy, in eV", "methods_and_checks": ["In VASP, on few k-points. The energy to take the kicked atoms far away with every atom frozen, theirs and the slab's, as single points on the r²SCAN structure. The slab and the free atoms are each neutral, and each the lowest that a few starting spins led to. The other methods start from r²SCAN's electronic states, and only rVV10 has long-range dispersion. Nothing relaxes, so it's more than a desorption energy. It can't be measured."], "members": [{"member": "F from atom 118, with 2 bonds to Hf", "note": "Its own record lists doubts.", "r²SCAN": 7.43, "r²SCAN+rVV10": 7.51, "PBEsol": 7.65, "RPBE": 6.88, "HSE06": 7.18}, {"member": "F from atom 119, with 2 bonds to Hf", "note": "Its own record lists doubts.", "r²SCAN": 7.03, "r²SCAN+rVV10": 7.1, "PBEsol": 7.23, "RPBE": 6.56, "HSE06": 6.8}, {"member": "Hf from atom 106, with 7 bonds to F and O", "note": "Its own record lists doubts.", "r²SCAN": 25.5, "r²SCAN+rVV10": 25.83, "PBEsol": 25.3, "RPBE": 22.94, "HSE06": 25.65}, {"member": "HfF from atom 106, with 7 bonds to Hf and O", "note": "Its own record lists doubts.", "r²SCAN": 23.82, "r²SCAN+rVV10": 24.23, "PBEsol": 23.38, "RPBE": 20.75, "HSE06": 23.95}, {"member": "HfF from atom 107, with 6 bonds to F and O", "note": "Its own record lists doubts.", "r²SCAN": 20.57, "r²SCAN+rVV10": 20.93, "PBEsol": 20.24, "RPBE": 18.09, "HSE06": 20.63}, {"member": "HfF from atom 91, with 7 bonds to Hf and O", "note": "Its own record lists doubts.", "r²SCAN": 21.06, "r²SCAN+rVV10": 21.5, "PBEsol": 20.75, "RPBE": 18.16, "HSE06": 21.04}, {"member": "HfF₂ from atom 107, with 6 bonds to Hf and O", "note": "Its own record lists doubts.", "r²SCAN": 17.84, "r²SCAN+rVV10": 18.27, "PBEsol": 17.17, "RPBE": 15.06, "HSE06": 17.98}], "agreement": {"margin": 0.1, "all methods": {"on_each_member's_sign": {"agree": 7, "disagree": 0}, "on_each_pair's_order": {"agree": 20, "disagree": 0, "too_close_to_tell": 1}}, "r²SCAN+rVV10 against r²SCAN": {"on_each_member's_sign": {"agree": 7, "disagree": 0}, "on_each_pair's_order": {"agree": 21, "disagree": 0}, "mean_difference": 0.303, "mean_absolute_difference_as_percent_of_the_mean_size": 1.7, "mean_absolute_difference_in_changes_between_members_as_percent_of_their_mean_size": 2.1}, "PBEsol against r²SCAN": {"on_each_member's_sign": {"agree": 7, "disagree": 0}, "on_each_pair's_order": {"agree": 21, "disagree": 0}, "mean_difference": -0.219, "mean_absolute_difference_as_percent_of_the_mean_size": 1.9, "mean_absolute_difference_in_changes_between_members_as_percent_of_their_mean_size": 4.5}, "RPBE against r²SCAN": {"on_each_member's_sign": {"agree": 7, "disagree": 0}, "on_each_pair's_order": {"agree": 20, "disagree": 0, "too_close_to_tell": 1}, "mean_difference": -2.12, "mean_absolute_difference_as_percent_of_the_mean_size": 12.0, "mean_absolute_difference_in_changes_between_members_as_percent_of_their_mean_size": 14.0}, "HSE06 against r²SCAN": {"on_each_member's_sign": {"agree": 7, "disagree": 0}, "on_each_pair's_order": {"agree": 21, "disagree": 0}, "mean_difference": -0.00286, "mean_absolute_difference_as_percent_of_the_mean_size": 0.8, "mean_absolute_difference_in_changes_between_members_as_percent_of_their_mean_size": 2.3}}}]}